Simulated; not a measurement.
{"formula": "Pd7AuP2", "space_group": "I4/mmm", "property": "Mössbauer parameters", "of": {"nucleus": "197Au"}, "method": {"name": "r²SCAN", "program": "dft", "known_error": "Those of linear gold(I) were 11 to 38% too small, and those of square-planar gold(III) up to 1.9 mm/s off, most of all where the measured one is near zero."}, "notes": ["Spin–orbit coupling is left out, which can move the gradients at and beside Au. In our tests it moved some heavy elements' by next to nothing, and Bi's in Bi₂Se₃ by over half."], "values": {"sites": {"Au": {"isomer_shift_mm_per_s": null, "quadrupole_splitting_mm_per_s": 0.24, "Vzz_1e21_V_per_m2": 2.31, "asymmetry": 0, "Vzz_axis": "along c"}}}, "structure": {"cell": {"a": 3.956, "c": 19.579}, "sites": [["Pd", "2a", 0, 0, 0], ["Pd", "4d", 0, 0.5, 0.25], ["Pd", "8g", 0, 0.5, 0.1063], ["Au", "2b", 0, 0, 0.5], ["P", "4e", 0, 0, 0.1721]], "relaxed_in": "r²SCAN", "starting_structure": "a calculated one from the Alexandria database"}, "ground_state": {"method": "r²SCAN", "program": "dft", "energy_above_hull_meV_per_atom": 42, "magnetic_order": "none"}, "notes_on_the_results": {"notes": ["The parameters are for atoms at rest. Velocities are for the γ ray of 77.3 keV. The splitting has the sign of eQVzz, for the ground level's tabulated quadrupole moment Q of +547 mb (Stone, IAEA, INDC(NDS)-0833, 2021).", "At Au the isomer shift comes out as +0.86 mm/s.", "At Au, a coarser mesh of k-points changes the quadrupole splitting by 0.03 mm/s.", "By Löwdin's projections in the DFT code, Au's d orbitals hold 9.75 electrons, and dxy + dx²−y² − (dxz + dyz)/2 − dz² is 0.00, with z along the axis of Vzz. These counts move charge from anions to cations, so they compare only between sites with like neighbours, and to about 0.03 electron. A positive imbalance makes Vzz more positive, but uneven p orbitals, which aren't counted, often outweigh it.", "The isomer shift is against a source in Pt, from the density at the nucleus by a straight line that is fitted to the measured shifts of 12 sites. It misses those by nearly a fifth of their range, so the shift isn't given as a value."]}, "run_times": {"this_property": ["r²SCAN single point with electric field gradients (10 atoms, 2,700 k-points): 2.2 min on 4 vCPUs (Intel Xeon).", "r²SCAN single point with electric field gradients on a coarser k-mesh as a check (10 atoms, 1,600 k-points): 42 s on 4 vCPUs (Intel Xeon).", "r²SCAN single point (10 atoms, 675 k-points): 27 s on 4 vCPUs (AMD EPYC).", "Together these used 13 vCPU-minutes."]}}